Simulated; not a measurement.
{"formula": "Rb2ThCl4F2", "space_group": "C2/m", "property": "spin–orbit splittings at the band edges", "method": {"name": "r²SCAN with spin–orbit coupling", "program": "dft", "known_error": "In our tests on 11 semiconductors with no atom heavier than tellurium, r²SCAN's split-off energies were typically 5% under the measured ones (in Carrier and Wei, arXiv:cond-mat/0403409), while its gaps are usually too narrow, and its spin splittings have had only one test against measurement (Sakano et al., arXiv:1205.3005)."}, "notes": ["The bands, and so the gap, were made self-consistent with spin–orbit coupling, with no atom moved.", "The crystal has an inversion, which with time reversal keeps every level twofold, so no band's spins are split.", "Coordinates of k are in the reciprocal axes of the conventional cell.", "The remaining notes are on the crystal's structure and ground state.", "The gap of a halide in r²SCAN+rVV10 is typically 25 to 35% too narrow, by our tests."], "structure": {"cell": {"a": 11.575, "b": 7.648, "c": 5.594, "beta": 100.1}, "sites": [["Rb", "4i", 0.3361, 0, 0.6818], ["Th", "2a", 0, 0, 0], ["Cl", "8j", 0.1076, 0.2613, 0.7891], ["F", "4i", 0.1451, 0, 0.2983]], "relaxed_in": "r²SCAN+rVV10", "starting_structure": "a calculated one, made by putting other elements into a structure from the Materials Project or the Crystallography Open Database and relaxing it with the learned potential PET-OMat"}, "values": {"r²SCAN_gap_without_the_coupling_eV": 5.51, "r²SCAN_gap_with_the_coupling_eV": 5.5, "valence_top_at": "zone-boundary point k = (0, 0, 0.5)", "conduction_bottom_at": "near k = (0.33, 0.03, 0.2)", "valence_spin_splitting_meV": 0, "valence_spin_splitting_coefficient_α_eV_Å": 0, "conduction_spin_splitting_meV": 0, "conduction_spin_splitting_coefficient_α_eV_Å": 0}, "ground_state": {"method": "r²SCAN+rVV10", "program": "dft", "energy_above_hull_meV_per_atom": 70, "magnetic_order": "none"}, "notes_on_the_results": {"notes": ["Without the coupling, neither edge is a threefold level that lies clear of the other bands, so no split-off energy is given."]}, "run_times": {"this_property": ["r²SCAN single point, 2 runs (9 atoms): 7 s (36 k-points) and 13 s (180 k-points) on 4 vCPUs (Intel Xeon).", "r²SCAN single point with band energies, 2 runs (9 atoms, 36 k-points): 6 s (bands at 16 k-points) and 22 s (bands at 85 k-points) on 4 vCPUs (Intel Xeon).", "r²SCAN+SOC single point with band energies (9 atoms, 36 k-points, with a search for the band edges over many further k-points): 13 s on 16 vCPUs (Intel Xeon).", "Together these used 6.7 vCPU-minutes."]}}